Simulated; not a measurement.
{"formula": "C20H24N2O6", "space_group": "P-1", "property": "refractive index and optical absorption", "method": {"name": "r²SCAN+rVV10 by independent particles, moved to HSE06's gap, without excitons, local fields, phonons or spin–orbit coupling", "program": "dft", "known_error": "In our tests on three crystals of molecules or rare-gas atoms the refractive index was 6 to 9% too high, partly because their relaxed cells are denser than the measured ones."}, "notes": ["Local fields, which are strong in a molecule or a molecular ion, would lower the index most along its bonds, and can halve the birefringence, though they hardly changed a carbonate's.", "The onsets rest on HSE06's gap, which is too narrow in such crystals, and leave out excitons, which lower a real edge and so take back much of that error, or reverse it. In our two tests, that gap lay 0.3 and 0.4 eV above the measured edge of absorption.", "Coordinates of k are in the reciprocal axes of the conventional cell.", "The remaining notes are on the crystal's structure and ground state.", "In a crystal of molecules, the gap in r²SCAN+rVV10 was typically 35 to 45% narrower than by G₀W₀ in our tests."], "structure": {"cell": {"a": 7.204, "b": 7.221, "c": 9.432, "alpha": 71.81, "beta": 78.88, "gamma": 80.14}, "sites": [["C", "2i", 0.0345, 0.2304, 0.1017], ["C", "2i", 0.0193, 0.7354, 0.6049], ["C", "2i", 0.0984, 0.2146, 0.6232], ["C", "2i", 0.1549, 0.178, 0.3368], ["C", "2i", 0.1389, 0.6865, 0.8387], ["C", "2i", 0.1798, 0.1612, 0.1912], ["C", "2i", 0.1726, 0.6665, 0.69], ["C", "2i", 0.2706, 0.6548, 0.0596], ["C", "2i", 0.3585, 0.5839, 0.6356], ["C", "2i", 0.4843, 0.9759, 0.22], ["H", "2i", 0.0611, 0.2169, -0.0115], ["H", "2i", 0.0413, 0.244, 0.7305], ["H", "2i", 0.1387, 0.0569, 0.6422], ["H", "2i", 0.1658, 0.5683, 0.1416], ["H", "2i", 0.2199, 0.2963, 0.569], ["H", "2i", 0.2325, 0.8108, 0.0507], ["H", "2i", 0.268, 0.1232, 0.4045], ["H", "2i", 0.4108, 0.6067, 0.0938], ["H", "2i", 0.4245, 0.8598, 0.3149], ["H", "2i", 0.4042, 0.0877, 0.8527], ["H", "2i", 0.4672, 0.554, 0.7086], ["H", "2i", 0.4577, 0.9224, 0.7399], ["O", "2i", 0.0529, 0.7169, 0.465], ["O", "2i", 0.2882, 0.6214, 0.9161], ["O", "2i", 0.3429, 0.0785, 0.1262], ["N", "2i", 0.4057, 0.5402, 0.509]], "relaxed_in": "r²SCAN+rVV10", "starting_structure": "a measured one from the Crystallography Open Database"}, "values": {"refractive_index_at_long_wavelengths": 1.85, "electronic_permittivity": 3.5, "refractive_index_at_589_nm": 2.0, "refractive_index_at_589_nm_by_polarisation": {"at 29° from b": 1.52, "at 32° from c": 1.87, "at 51° from a": 2.61}, "birefringence_at_long_wavelengths": 0.728, "birefringence_at_589_nm": 1.098, "abbe_number": 4.8, "onset_of_direct_absorption_at_1_per_μm_eV": 2.95, "onset_above_band_gap_eV": 0.08, "onset_of_direct_absorption_at_10_per_μm_eV": 2.95, "direct_absorption_at_589_nm_per_μm": 0, "efficiency_of_an_ideal_solar_cell_0.5_μm_thick_by_direct_absorption_percent": 4.7}, "ground_state": {"method": "r²SCAN+rVV10", "program": "dft", "energy_above_hull_meV_per_atom": 270, "magnetic_order": "none"}, "notes_on_the_results": {"notes": ["Every transition is moved up by 0.67 eV, which makes the least direct gap 2.95 eV, as in HSE06. The band gap in HSE06 is 2.86 eV, and without phonons nothing is absorbed between the two.", "The transition across r²SCAN+rVV10's least direct gap, at a point near k = (−0.17, 0.33, 0.25), is allowed: its Kane energy 2|p|²/m is 2.25 eV, as a mean over polarisations.", "Some polarisation reaches 1 per μm at 2.95 eV, and at 4.98 eV all of them do, a spread of 2.03 eV. The first polarisation lies at 48° from a and the last at 27° from b, 87° apart. In between, the strongest absorption falls back to 0.00 per μm, at 3.70 eV.", "Up to 10 eV, the mean ε₂, smoothed by 0.1 eV, has 5 peaks, of which the lowest in energy and the most prominent are 8.2 at 3.1 eV, 1.0 at 4.0 eV, 2.7 at 5.0 eV and 3.1 at 5.9 eV.", "The mean indices, the absorption, its onsets and the efficiency are from n and k averaged over the three principal polarisations, whose permittivities are the eigenvalues of the complex tensor. The electronic permittivity is the mean of those eigenvalues in the static limit, and so needn't be the mean index squared.", "Sunlight (AM1.5G) offers 2.6 mA/cm² above the band gap of 2.86 eV, of which a film 500 nm thick on a mirror, with no reflection at its front, absorbs 2.0 by direct transitions. With only the radiative loss of a perfect absorber with that gap, a film's efficiency would be 4.7%.", "At photon energies where a polarisation has a negative ε₁ and an ε₂ under 0.05, it reflects light and hardly absorbs it, so its k counts as zero in the absorption, the onsets and the efficiency. That holds for a uniform film, and for these smeared lines, which have no far tails. Lines with tails could absorb much of that light, and so could a film of very fine grains, unless all three ε₁ are negative. Counting that k would raise the efficiency from 4.7 to 5.1%. Part of the solar current comes from photon energies at which a polarisation has a negative ε₁, and a flat face would reflect over 90% of its light. Leaving those k out would lower the efficiency from 4.7 to 4.2%.", "The remaining notes are on the crystal's structure and ground state.", "Its volume ends 5% smaller than in the measured structure from which it began. The calculation leaves out thermal and zero-point expansion."]}, "run_times": {"this_property": ["HSE06 single point with band energies (52 atoms, 24 k-points, bands at 5 k-points): 19 s on 32 vCPUs (AMD EPYC).", "r²SCAN+rVV10 single point with independent-particle optics (52 atoms, 45 k-points, 192 bands, k·p interpolation between the k-points): 29 s on 16 vCPUs (Intel Xeon).", "r²SCAN+rVV10 single point with independent-particle optics (52 atoms, 45 k-points, 1 k-point for the optics, 66 empty bands): 19 s on 16 vCPUs (AMD EPYC).", "Together these used 23 vCPU-minutes."]}}